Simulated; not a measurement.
{"fragment": "CH3C(CH3)N", "formula": "C3H6N", "face": "NiSi(010)", "about": "Part of a network of reactions for the thermal atomic layer deposition of NiSi on itself. The slab was cut from the crystal at rev-vdW-DF2's lattice (a = 5.156, b = 3.364, c = 5.600 Å), and is 6.7 Å thick, with its lowest 40% of atoms held and Ni and Si outermost. In rev-vdW-DF2 its surface energy is 16% above that of the lowest face that was tried, (111), at chemical potentials midway between those of the film's equilibria with its two neighbouring solids. In rev-vdW-DF2's tests of this slab with Cl, CO and an adatom, a finer k-mesh than the energies' moved an energy of adsorption by up to 0.01 eV (0.9%), a wider cell (where the site was the same) by 0.05 eV (3.9%), and more held layers by 0.03 eV (2.3%), where the percentages are of those energies' mean size. Large adsorbates in the wide cell also shift the top atoms sideways, by up to 0.5 Å, which those tests don't cover. ", "method": "Plane-wave PAW DFT. rev-vdW-DF2 made the structures and vibrations, from starts that learned potentials proposed, and r²SCAN+rVV10, optB88-vdW and RPBE are single points on those structures. optB88-vdW is close kin to rev-vdW-DF2, so their agreement shows little, and RPBE has no dispersion, so it binds large fragments too weakly. A star marks what is adsorbed. Each fragment is alone in its cell on a clean face, where a film that grows is crowded and rough. Energies are electronic, with no zero-point energy unless they say so. The slab is Ni40Si40, with its lowest 32 atoms held, in a cell of 1.16 nm² by 25 Å, with a dipole correction. Its k-mesh is 2×2 shifted for structures and 3×3 shifted for energies, which are extrapolated from a Gaussian smearing of 0.2 eV. Each energy had a search for lower electronic states. rev-vdW-DF2's also tested for a magnet, and the other methods have spin only where it found one. Free molecules and solids were relaxed in rev-vdW-DF2 too, in cells and meshes of their own, and each method has one cutoff for them and the slab. Atoms count as bonded within 1.22 times the sum of their covalent radii plus 0.1 Å, and hollows of different stacking aren't told apart. Wavenumbers are with the slab held still, so by the reduced mass the stretch of a bond to one of its atoms is too low, by up to about half where that atom is much the lighter.", "search": "The learned potential PET-MAD relaxed 112 starts, which were made by docking it at random sites. It then tried 64 changes to the lowest. Another learned potential relaxed 144 more starts. DFT relaxed 5 of the proposed structures.", "known_errors": ["Against 9 binding energies of H, O and small molecules on Ru, Rh and Ir, derived from measurements, the mean absolute error was 0.33 eV (29% of the mean size) in rev-vdW-DF2, 0.49 (43%) in r²SCAN+rVV10, 0.33 (29%) in optB88-vdW and 0.29 (25%) in RPBE. In rev-vdW-DF2, all of them were too strong. RPBE's error is mostly that of NH₃ and two alkanes, which it binds too weakly or not at all. In rev-vdW-DF2, 7 differences between them of over 0.2 eV (0.61 on average) were 25% off, and 100% had the right sign. So rev-vdW-DF2 missed our pass mark (0.2 eV and 25%, with differences under 50% off and 85% right in sign). Trends between faces are barely tested. No measured case had a halogen, a precursor or a large ligand, or was on Mo or a compound.", "A random 75 early fragments were searched again, about three times as hard and from another seed. In rev-vdW-DF2 that found a state over 0.1 eV lower (3% of a mean formation energy) in 6 of them, by at most 0.8 eV. The larger ones among them had had about 50 to 65 starts on PET-MAD, where later ones have 112."], "formation_energy_eV": {"reaction": "3 CH4(g) + NH3(g) → CH3C(CH3)N* + 4.5 H2(g)", "rev-vdW-DF2": 1.55, "r²SCAN+rVV10": 1.79, "optB88-vdW": 1.44, "RPBE": 2.72, "range": "1.28 eV, 68% of their mean size (0.35 eV without RPBE)", "signs": "agree"}, "in_rev-vdW-DF2": {"bonded": "N to 2 Si", "bonds_to_the_slab_Å": {"N10–Si(s)": [1.9, 1.92]}, "own_bonds_Å": {"C1–C5": 1.49, "C5–C6": 1.49, "C5–N10": 1.3}, "bader_charge_e": -0.85, "bader_charges_e": {"C1": -0.0, "C5": 0.63, "C6": 0.01, "N10": -1.7}, "work_function_eV": {"clean": 5.01, "with_it": 3.94}, "largest_move_of_a_slab_atom_Å": 0.25, "wavenumbers_cm-1": "18 78 89 95 115 227 254 284 438 481 659 832 891 940 1049 1054 1241 1342 1348 1400 1408 1414 1425 1544 2912 2928 2966 2982 3016 3027", "poses_and_their_eV_above_it_on_the_structures_mesh": [["N to 2 Si", 0.0], ["C to 1 Si; N to 1 Ni and 1 Si", 0.33], ["C to 1 Ni; N to 2 Ni and 1 Si", 0.48]], "structure_Å": "C1 0.00 0.00 3.19; H2 -0.69 0.86 3.17; H3 0.93 0.32 2.70; H4 0.20 -0.24 4.25; C5 -0.63 -1.16 2.49; C6 -1.40 -2.14 3.30; H7 -1.86 -2.92 2.68; H8 -0.74 -2.60 4.04; H9 -2.20 -1.62 3.86; N10 -0.52 -1.28 1.19; Si(s) 0.43 -0.17 -0.01; Si(s) -1.53 -2.39 0.00"}, "run_times": ["a search for a fragment's poses with the learned potential PET-MAD (90 atoms): 580 s on 16 vCPUs (AMD EPYC).", "relaxations with a learned potential, and not DFT (90 atoms): 34 s on one shared H100.", "rev-vdW-DF2 relaxation of a slab, 6 runs (80 to 90 atoms): 40 to 315 s each on 16 vCPUs (AMD EPYC, Intel Xeon).", "rev-vdW-DF2 single point on a slab, with a search for lower electronic states, 3 runs (80 to 90 atoms): 38 to 545 s each on 16 vCPUs (Intel Xeon).", "r²SCAN+rVV10 single point on a slab, with a search for lower electronic states, 2 runs (80 to 90 atoms): 194 to 477 s each on 16 vCPUs (AMD EPYC, Intel Xeon).", "optB88-vdW single point on a slab, with a search for lower electronic states, 2 runs (80 to 90 atoms): 35 to 86 s each on 16 vCPUs (AMD EPYC, Intel Xeon).", "RPBE single point on a slab, with a search for lower electronic states, 2 runs (80 to 90 atoms): 28 to 60 s each on 16 vCPUs (AMD EPYC).", "rev-vdW-DF2 force constants of an adsorbate by finite differences in the DFT code, 2 runs (90 atoms): 432 to 434 s each on 16 vCPUs (Intel Xeon)."]}